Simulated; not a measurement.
{"formula": "K3CdZn2F9", "space_group": "P-3m1", "property": "refractive index and optical absorption", "method": {"name": "r²SCAN by independent particles, moved to HSE06's gap, without excitons, local fields, phonons or spin–orbit coupling", "program": "dft", "known_error": "In our tests on 54 crystals with direct gaps over 1.2 eV, it missed the refractive index measured below the gap by 3% on average, while Abbe numbers were about a quarter too high, and absorption near the edge was often only half the measured."}, "notes": ["The onsets rest on HSE06's gap, which is too narrow in such halides, and leave out excitons, which lower a real edge and so take back part of that error. In our tests on five, that gap lay from 1.5 eV under the measured edge of absorption to 0.3 above it.", "Coordinates of k are in the reciprocal axes of the conventional cell.", "The remaining notes are on the crystal's structure and ground state.", "The gap of a halide in r²SCAN is typically 25 to 35% too narrow, by our tests."], "structure": {"cell": {"a": 5.863, "c": 7.229}, "sites": [["K", "1a", 0, 0, 0], ["K", "2d", "1/3", "2/3", 0.3271], ["Cd", "1b", 0, 0, 0.5], ["Zn", "2d", "1/3", "2/3", 0.8439], ["F", "3e", 0.5, 0, 0], ["F", "6i", 0.1736, 0.8264, 0.6802]], "relaxed_in": "r²SCAN", "starting_structure": "a calculated one from the Alexandria database"}, "values": {"refractive_index_at_long_wavelengths": 1.47, "electronic_permittivity": 2.17, "refractive_index_at_589_nm": 1.48, "birefringence_at_long_wavelengths": 0.001, "birefringence_at_589_nm": 0.001, "abbe_number": 87, "onset_of_direct_absorption_at_1_per_μm_eV": 7.71, "onset_above_band_gap_eV": 1.89, "onset_of_direct_absorption_at_10_per_μm_eV": 7.98, "direct_absorption_at_589_nm_per_μm": 0, "efficiency_of_an_ideal_solar_cell_0.5_μm_thick_by_direct_absorption_percent": 0.0}, "ground_state": {"method": "r²SCAN", "program": "dft", "energy_above_hull_meV_per_atom": 9, "magnetic_order": "none"}, "notes_on_the_results": {"notes": ["Every transition is moved up by 1.62 eV, which makes the least direct gap 6.22 eV, as in HSE06. The band gap in HSE06 is 5.81 eV, and without phonons nothing is absorbed between the two.", "The transition across r²SCAN's least direct gap, at a point near k = (0.06, 0, 0.12), is forbidden or nearly so: its Kane energy 2|p|²/m is under 0.01 eV. The first transition at that point whose mean Kane energy is 1 eV or more lies 1.67 eV higher.", "Direct absorption that is under 1 per μm, but can still matter in a thick piece, begins at the least direct gap of 6.22 eV.", "Some polarisation reaches 1 per μm at 7.68 eV, and at 7.76 eV all of them do, a spread of 0.08 eV. By axis, it is first reached at 7.68 eV across c and 7.76 eV along c.", "Up to 13 eV, the mean ε₂, smoothed by 0.1 eV, has peaks of 1.2 at 8.7 eV, 1.0 at 9.5 eV, 1.1 at 10.1 eV and 1.1 at 10.9 eV."]}, "run_times": {"this_property": ["HSE06 single point with band energies (15 atoms, 36 k-points, bands at 3 k-points): 21 s on 16 vCPUs (Intel Xeon).", "r²SCAN single point with independent-particle optics (15 atoms, 100 k-points, 114 bands, k·p interpolation between the k-points): 58 s on 4 vCPUs (Intel Xeon).", "r²SCAN single point with independent-particle optics (15 atoms, 100 k-points, 1 k-point for the optics, 30 empty bands): 22 s on 4 vCPUs (Intel Xeon).", "Together these used 11 vCPU-minutes."]}}